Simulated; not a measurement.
{"formula": "UO2I", "space_group": "Cmcm", "property": "electric field gradients and quadrupole couplings", "method": {"name": "r²SCAN+rVV10", "program": "dft", "known_error": "In our tests on 74 crystals, none a known magnet or with a U, 83 quadrupole couplings lay typically 10% from the measured ones, but small ones can be far off, and in four salts with nearly degenerate d orbitals Fe's Mössbauer splittings were mostly 1.6 to 3 times too large."}, "notes": ["The gradients are for atoms at rest. Vzz is the tensor's principal value of largest size. A coupling is the size of eQVzz/h, for the isotope's tabulated quadrupole moment Q (Stone, IAEA, INDC(NDS)-0833, 2021). A site's number counts its element's sites in the structure's order.", "Spin–orbit coupling is left out, which can move the gradients at and beside U and I. In our tests it moved some heavy elements' by next to nothing, and Bi's in Bi₂Se₃ by over half.", "The gradients are those of the magnetic state, whose order, uneven filling of the orbitals or slight distortion can give a site a gradient or an asymmetry that the structure's symmetry forbids. Where it makes a site's atoms differ, the largest is given. An NQR line leaves out the hyperfine field of that order, which would split it.", "The remaining notes are on the crystal's structure and ground state.", "A partly filled 5f shell has several states in r²SCAN, and a calculation can end in one that is up to 0.1 eV per atom above the lowest, with another gap and another ranking of the magnetic orders.", "The ground state's moments on uranium are the spins alone, without the orbital moments that spin–orbit coupling brings. The real moments on uranium, and their order, may be quite different, or they may vanish.", "r²SCAN puts the filled 5f levels of uranium too high and the empty ones too low, so the real gap may be much wider than r²SCAN's, as it was by 1.5 to 2 eV in our tests of three dioxides.", "With spin–orbit coupling a gap in r²SCAN+rVV10 is usually too narrow, so it needn't be nearer the real one than the gap without.", "r²SCAN+rVV10 can choose the wrong magnetic order, or give one to a crystal that really has none."], "caution": "The crystal's structure or ground state is in some doubt; see the notes after the results.", "values": {"sites": {"U": {"Vzz_1e21_V_per_m2": null}, "O1": {"Vzz_1e21_V_per_m2": 2.64, "asymmetry": 0.38, "isotope": "17O", "quadrupole_coupling_size_MHz": 1.63, "highest_NQR_line_MHz": 0.477}, "O2": {"Vzz_1e21_V_per_m2": -2.15, "asymmetry": 0.31, "isotope": "17O", "quadrupole_coupling_size_MHz": 1.33, "highest_NQR_line_MHz": 0.391}, "I": {"Vzz_1e21_V_per_m2": -23.7, "asymmetry": 0.12, "Vzz_axis": "along a", "isotope": "127I", "quadrupole_coupling_size_MHz": 394, "highest_NQR_line_MHz": 118}}}, "structure": {"cell": {"a": 4.123, "b": 21.854, "c": 4.074}, "sites": [["U", "4c", 0, 0.0701, 0.25], ["O", "4c", 0, 0.5701, 0.25], ["O", "4c", 0, 0.9665, 0.25], ["I", "4c", 0, 0.8188, 0.25]], "relaxed_in": "r²SCAN+rVV10", "starting_structure": "a guess, made by putting other elements into another crystal's structure, and relaxing or resizing it with learned potentials"}, "ground_state": {"method": "r²SCAN+rVV10", "program": "dft", "energy_above_hull_meV_per_atom": 0, "magnetic_order": "antiferromagnetic"}, "notes_on_the_results": {"notes": ["In 10²¹ V/m², Vzz comes out as +34.3 (asymmetry 0.40) at U. That isn't given as a value, since the f shell may be partly filled, and this calculation can't be relied on for which of its orbitals are filled.", "By Löwdin's projections, I's p orbital along the axis of Vzz holds 1.85 electrons, and the two across it 1.66 each on average. These counts move charge from anions to cations, so they compare only between sites with like neighbours, and to about 0.03 electron. In our tests an imbalance of under 0.2 electron followed the gradient poorly.", "The remaining notes are on the crystal's structure and ground state.", "In its magnetic order, a distortion shifts atoms by up to 0.05 Å, which is averaged out in the structure that is given."]}, "run_times": {"this_property": ["r²SCAN+rVV10 single point with electric field gradients (16 atoms, 240 k-points, spin-polarised): 2.1 min on 16 vCPUs (AMD EPYC).", "r²SCAN+rVV10 single point (16 atoms, 240 k-points, spin-polarised): 4.2 min on 16 vCPUs (Intel Xeon).", "Together these used 1.7 vCPU-hours."]}}